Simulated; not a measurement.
{"formula": "Cu4Zr7S16", "space_group": "R3m", "property": "point defect", "of": {"defect": "S vacancy", "site": ["S", "9b", 0.1694, 0.8306, 0.0176]}, "method": {"name": "HSE06 supercell at one k-point, with the atoms held where r²SCAN left them after a search in PBEsol, and corrected for its size", "program": "VASP 6.6.1, with our DFT code for the band gap and the permittivities, and pydefect 0.10.1 for the correction", "known_error": "Seven anion vacancies' levels were 0.5 eV from measured ones on average."}, "notes": ["A shallow level's depth isn't the hybrid's own, since the model takes its mass and permittivity from the study in r²SCAN.", "The remaining notes are on the crystal's structure and ground state.", "r²SCAN puts Cu's and Ag's filled d levels too high, so such a compound's gap is typically 0.6 to 1.1 eV too narrow, and can close."], "caution": "Some of these results are doubtful; see the notes after them.", "structure": {"cell": {"a": 7.424, "c": 35.788}, "sites": [["Cu", "3a", 0, 0, 0], ["Cu", "3a", 0, 0, 0.119], ["Cu", "3a", 0, 0, 0.2866], ["Cu", "3a", 0, 0, 0.6202], ["Zr", "3a", 0, 0, 0.8099], ["Zr", "9b", 0.1616, 0.8384, 0.3891], ["Zr", "9b", 0.1676, 0.8324, 0.8931], ["S", "3a", 0, 0, 0.1845], ["S", "3a", 0, 0, 0.4304], ["S", "3a", 0, 0, 0.6838], ["S", "3a", 0, 0, 0.9341], ["S", "9b", 0.1612, 0.8388, 0.7658], ["S", "9b", 0.1678, 0.8322, 0.2642], ["S", "9b", 0.1694, 0.8306, 0.0176], ["S", "9b", 0.1743, 0.8257, 0.5178]], "relaxed_in": "r²SCAN", "starting_structure": "a guess, made by putting other elements into another crystal's structure, and relaxing or resizing it with learned potentials"}, "values": {"host_band_gap_eV": 1.09, "stable_charges": [2, 1, 0], "further_charges_may_be_stable": true, "transition_levels": [{"charges": "+2/+1", "above_valence_band_eV": 1.06, "below_conduction_band_eV": 0.03, "kind": "shallow donor"}, {"charges": "+1/0", "above_valence_band_eV": 1.09, "below_conduction_band_eV": 0.0, "kind": "shallow donor"}]}, "ground_state": {"method": "r²SCAN", "program": "our DFT code", "energy_above_hull_meV_per_atom": 0, "magnetic_order": "none"}, "notes_on_the_results": {"notes": ["Charges from +2 to 0 were calculated, in a supercell of 81 atoms whose images lie 12.7 Å apart. There, at one mean-value k-point, away from Γ, VASP relaxed seven defect structures with PBEsol, and then, with r²SCAN, the best at each charge that the defect held. A relaxation stops, often at its first step in the second functional, once it is predicted to gain under 4 meV more in the first or 8 meV in the second, and that gain is counted. One that runs out of steps may have up to 50 meV left. The size correction (after Kumagai and Oba) uses a static permittivity of 18 to 30 by axis, from our DFT code's perturbation theory with r²SCAN. That functional gives this crystal a direct gap of only 0.46 eV, so the permittivity is a rough one, from a coarse k-mesh that avoids the points of high symmetry. Of three sites it is on the one that is lowest at a charge of +2, by 0.03 and 0.90 eV in PBEsol. Its other charges were started only there, and on another site its levels may differ. Of the eight sites that S has, only three were calculated.", "VASP then ran HSE06 on two of the defect's structures and on the perfect cell, with the atoms held. Those are the states that were stable in r²SCAN or might become so, and the hybrid hasn't tested any other charge. The valence-band top is the perfect cell's highest level, moved by r²SCAN's step from its k-point to the true top, and the gap of 1.1 eV is HSE06's by our DFT code.", "As the Fermi level rises through the gap, the defect's charge goes from +2 to +1, then 0. (+2/+1) is shallow: no deeper state of its electron was found, and a hydrogen-like model with a calculated band mass of 0.37 free-electron masses binds it by roughly 0.031 eV. (+1/0) is shallow: no deeper state of its electron was found, and a hydrogen-like model with a calculated band mass of 0.37 free-electron masses binds it by under 0.01 eV. No negative state was found to be stable in the gap.", "Counting from the valence-band top, the study from r²SCAN's energies, in the same gap, has (+2/+1) shallow, about 0.031 eV from the conduction-band bottom by a hydrogen-like model; (+1/0) shallow, under 0.01 eV from the conduction-band bottom by a hydrogen-like model.", "At a charge of +2, its nearest Cu (at first 2.27 Å away) moves about 0.75 Å outwards, and its 2 nearest Zr (at first 2.50 Å away) move about 0.4 Å outwards.", "In HSE06 some of the charge is in a band at a charge of +1, so that state is left out.", "No run was made at a negative charge, since the search stops where PBEsol shows no level of the defect's own for more electrons, so such a state isn't ruled out.", "These further numbers aren't settled. A state at a charge of +1 isn't counted, since some of the charge is in a band. If it is counted, then by HSE06's own states, at +2 and +1, (+2/+1) lies 0.20 eV inside the conduction band. The energy of so spread an electron depends on the cell. At its one k-point, the perfect crystal's lowest empty level lies 0.43 eV above the conduction-band bottom, and the electron gains up to 0.08 eV by exchange with itself."]}, "run_times": {"this_property": ["Our DFT code, r²SCAN single point (27 atoms, 25 k-points): 12 s on 4 vCPUs (AMD EPYC).", "Our DFT code, HSE06 single point (27 atoms, 32 k-points): 97 s on 32 vCPUs (Intel Xeon).", "Our DFT code, r²SCAN single point with band energies (27 atoms, 32 k-points, bands at 4 k-points): 12 s on 4 vCPUs (AMD EPYC).", "Our DFT code, r²SCAN DFPT permittivity and Born charges with their ground state (27 atoms, 25 k-points): 15 min on 16 vCPUs (AMD EPYC).", "Our DFT code, r²SCAN DFPT Γ-point phonons with their ground state (27 atoms, 25 k-points): 4.1 h on 16 vCPUs (Intel Xeon).", "pydefect, finite-size charge corrections, 8 runs: 2 s each on 4 vCPUs (AMD EPYC), summing to 16 s.", "Its runs, timed or not, include those on the perfect crystal, and the semilocal search for the defect's structures."]}}